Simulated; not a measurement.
{"series": "cyclo[C(CHC)CCCHCH]* → cyclo[CCCCHCH]* + CHC*, on the clean faces of conductors", "what_changes": "the face", "about": "These values are gathered from the members' own records, and the series may have further members that aren't given here. A pair of members is compared in the methods that have both. The methods disagree on it if two put it in opposite orders, each by more than any stated margin, and it's otherwise too close to tell if one is within that margin. Signs are counted likewise. A percentage is null where the mean size is within the margin. Agreement between methods doesn't show that they're right.", "quantities": [{"quantity": "the reaction's energy, in eV", "methods_and_checks": ["Plane-wave PAW DFT. rev-vdW-DF2 made the structures and vibrations, from starts that learned potentials proposed, and r²SCAN+rVV10, optB88-vdW and RPBE are single points on those structures. optB88-vdW is close kin to rev-vdW-DF2, so their agreement shows little, and RPBE has no dispersion, so it binds large fragments too weakly. A star marks what is adsorbed. Each fragment is alone in its cell on a clean face, where a film that grows is crowded and rough. Energies are electronic, with no zero-point energy unless they say so. Against 9 binding energies of H, O and small molecules on Ru, Rh and Ir, derived from measurements, the mean absolute error was 0.33 eV (29% of the mean size) in rev-vdW-DF2, 0.49 (43%) in r²SCAN+rVV10, 0.33 (29%) in optB88-vdW and 0.29 (25%) in RPBE. In rev-vdW-DF2, all of them were too strong. RPBE's error is mostly that of NH₃ and two alkanes, which it binds too weakly or not at all. In rev-vdW-DF2, 7 differences between them of over 0.2 eV (0.61 on average) were 25% off, and 100% had the right sign. So rev-vdW-DF2 missed our pass mark (0.2 eV and 25%, with differences under 50% off and 85% right in sign). Trends between faces are barely tested. No measured case had a halogen, a precursor or a large ligand, or was on Mo or a compound."], "members": [{"member": "Ru(10-15)", "rev-vdW-DF2": 0.1, "r²SCAN+rVV10": 0.02, "optB88-vdW": 0.14, "RPBE": 0.03}, {"member": "RuAl(100)", "rev-vdW-DF2": 1.17, "r²SCAN+rVV10": 1.38, "optB88-vdW": 1.08, "RPBE": 1.0}], "agreement": {"margin": 0.05, "all methods but RPBE": {"on_each_member's_sign": {"agree": 1, "disagree": 0, "too_close_to_tell": 1}, "on_each_pair's_order": {"agree": 1, "disagree": 0}}, "all methods": {"on_each_member's_sign": {"agree": 1, "disagree": 0, "too_close_to_tell": 1}, "on_each_pair's_order": {"agree": 1, "disagree": 0}}, "r²SCAN+rVV10 against rev-vdW-DF2": {"on_each_member's_sign": {"agree": 1, "disagree": 0, "too_close_to_tell": 1}, "on_each_pair's_order": {"agree": 1, "disagree": 0}, "mean_difference": 0.065, "mean_absolute_difference_as_percent_of_the_mean_size": 22.8, "mean_absolute_difference_in_changes_between_members_as_percent_of_their_mean_size": 27.1}, "optB88-vdW against rev-vdW-DF2": {"on_each_member's_sign": {"agree": 2, "disagree": 0}, "on_each_pair's_order": {"agree": 1, "disagree": 0}, "mean_difference": -0.025, "mean_absolute_difference_as_percent_of_the_mean_size": 10.2, "mean_absolute_difference_in_changes_between_members_as_percent_of_their_mean_size": 12.1}, "RPBE against rev-vdW-DF2": {"on_each_member's_sign": {"agree": 1, "disagree": 0, "too_close_to_tell": 1}, "on_each_pair's_order": {"agree": 1, "disagree": 0}, "mean_difference": -0.12, "mean_absolute_difference_as_percent_of_the_mean_size": 18.9, "mean_absolute_difference_in_changes_between_members_as_percent_of_their_mean_size": 9.3}}}, {"quantity": "the barrier, as the rise from the reactants to the highest of them, the top and the products, in eV", "methods_and_checks": ["Plane-wave PAW DFT. rev-vdW-DF2 made the structures and vibrations, from starts that learned potentials proposed, and r²SCAN+rVV10, optB88-vdW and RPBE are single points on those structures. optB88-vdW is close kin to rev-vdW-DF2, so their agreement shows little, and RPBE has no dispersion, so it binds large fragments too weakly. A star marks what is adsorbed. Each fragment is alone in its cell on a clean face, where a film that grows is crowded and rough. Energies are electronic, with no zero-point energy unless they say so. Against 15 barriers of small molecules on Ru, Rh, Ir and NiAl, derived from measurements (three are those of functionals that match molecular beams, one of them RPBE), the mean absolute error was 0.41 eV (46% of the mean size) in rev-vdW-DF2, 0.50 (55%) in r²SCAN+rVV10, 0.35 (39%) in optB88-vdW and 0.16 (18%) in RPBE. On average rev-vdW-DF2 put the 7 from the gas 0.56 eV (77%) too low, the 5 splittings on the surface 0.29 eV (31%) too low and the 3 recombinations 0.28 eV (22%) too high. In rev-vdW-DF2, 29 differences between them of over 0.2 eV (0.87 on average) were 58% off, and 86% had the right sign. So rev-vdW-DF2 missed our pass mark (0.2 eV and 25%, with differences under 50% off and 85% right in sign). RPBE met it. Trends between faces are barely tested. No measured case had a halogen, a precursor or a large ligand, or was on Mo or a silicide."], "members": [{"member": "Ru(10-15)", "rev-vdW-DF2": 1.14, "r²SCAN+rVV10": 1.21, "optB88-vdW": 1.17, "RPBE": 1.13}, {"member": "RuAl(100)", "rev-vdW-DF2": 1.75, "r²SCAN+rVV10": 1.98, "optB88-vdW": 1.66, "RPBE": 1.69}], "agreement": {"margin": 0.05, "all methods but RPBE": {"on_each_member's_sign": {"agree": 2, "disagree": 0}, "on_each_pair's_order": {"agree": 1, "disagree": 0}}, "all methods": {"on_each_member's_sign": {"agree": 2, "disagree": 0}, "on_each_pair's_order": {"agree": 1, "disagree": 0}}, "r²SCAN+rVV10 against rev-vdW-DF2": {"on_each_member's_sign": {"agree": 2, "disagree": 0}, "on_each_pair's_order": {"agree": 1, "disagree": 0}, "mean_difference": 0.15, "mean_absolute_difference_as_percent_of_the_mean_size": 10.4, "mean_absolute_difference_in_changes_between_members_as_percent_of_their_mean_size": 26.2}, "optB88-vdW against rev-vdW-DF2": {"on_each_member's_sign": {"agree": 2, "disagree": 0}, "on_each_pair's_order": {"agree": 1, "disagree": 0}, "mean_difference": -0.03, "mean_absolute_difference_as_percent_of_the_mean_size": 4.2, "mean_absolute_difference_in_changes_between_members_as_percent_of_their_mean_size": 19.7}, "RPBE against rev-vdW-DF2": {"on_each_member's_sign": {"agree": 2, "disagree": 0}, "on_each_pair's_order": {"agree": 1, "disagree": 0}, "mean_difference": -0.035, "mean_absolute_difference_as_percent_of_the_mean_size": 2.4, "mean_absolute_difference_in_changes_between_members_as_percent_of_their_mean_size": 8.2}}}]}